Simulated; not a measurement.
{"series": "Dopants on 2.08% of the O sites of In₂O₃ (9.5×10²⁰ cm⁻³)", "what_changes": "the dopant", "about": "These values are gathered from the members' own records, and the series may have further members that aren't given here. A pair of members is compared in the methods that have both. The methods disagree on it if two put it in opposite orders, each by more than any stated margin, and it's otherwise too close to tell if one is within that margin. Signs are counted likewise. A percentage is null where the mean size is within the margin. Agreement between methods doesn't show that they're right.", "quantities": [{"quantity": "free electrons for each dopant, with holes negative", "methods_and_checks": ["Plane-wave PAW calculations in VASP 6.6.1 (our patched build) of ordered supercells with the undoped lattice, on r²SCAN's structures (with rVV10 in a layered host), with no spin–orbit coupling. Our own script unfolds their bands onto the host's."], "members": [{"member": "H", "HSE06": 1.0, "r²SCAN": 1.0, "TASK": 1.0, "LAK": 1.0}, {"member": "F", "HSE06": 1.0, "r²SCAN": 1.0, "TASK": 1.0, "LAK": 1.0}, {"member": "S", "note": "In HSE06, r²SCAN, TASK and LAK other states lie between the host's edges, so the cell's own gap is narrower.", "HSE06": 0.0, "r²SCAN": 0.0, "TASK": 0.0, "LAK": 0.0}, {"member": "Cl", "HSE06": 1.0, "r²SCAN": 1.0, "TASK": 1.0, "LAK": 1.0}, {"member": "Se", "note": "In HSE06, r²SCAN, TASK and LAK other states lie between the host's edges, so the cell's own gap is narrower.", "HSE06": 0.0, "r²SCAN": 0.0, "TASK": 0.0, "LAK": 0.0}, {"member": "Br", "HSE06": 1.0, "r²SCAN": 1.0, "TASK": 1.0, "LAK": 1.0}, {"member": "I", "HSE06": 1.0, "r²SCAN": 1.0, "TASK": 1.0, "LAK": 1.0}], "agreement": {"margin": 0.15, "all methods": {"on_each_member's_sign": {"agree": 5, "disagree": 0, "too_close_to_tell": 2}, "on_each_pair's_order": {"agree": 10, "disagree": 0, "too_close_to_tell": 11}}, "r²SCAN against HSE06": {"on_each_member's_sign": {"agree": 5, "disagree": 0, "too_close_to_tell": 2}, "on_each_pair's_order": {"agree": 10, "disagree": 0, "too_close_to_tell": 11}, "mean_difference": 0.0, "mean_absolute_difference_as_percent_of_the_mean_size": 0.0, "mean_absolute_difference_in_changes_between_members_as_percent_of_their_mean_size": 0.0}, "TASK against HSE06": {"on_each_member's_sign": {"agree": 5, "disagree": 0, "too_close_to_tell": 2}, "on_each_pair's_order": {"agree": 10, "disagree": 0, "too_close_to_tell": 11}, "mean_difference": 0.0, "mean_absolute_difference_as_percent_of_the_mean_size": 0.0, "mean_absolute_difference_in_changes_between_members_as_percent_of_their_mean_size": 0.0}, "LAK against HSE06": {"on_each_member's_sign": {"agree": 5, "disagree": 0, "too_close_to_tell": 2}, "on_each_pair's_order": {"agree": 10, "disagree": 0, "too_close_to_tell": 11}, "mean_difference": 0.0, "mean_absolute_difference_as_percent_of_the_mean_size": 0.0, "mean_absolute_difference_in_changes_between_members_as_percent_of_their_mean_size": 0.0}}}, {"quantity": "the gap between the cell's own filled and empty bands, at the undoped lattice, in eV", "methods_and_checks": ["Plane-wave PAW calculations in VASP 6.6.1 (our patched build) of ordered supercells with the undoped lattice, on r²SCAN's structures (with rVV10 in a layered host), with no spin–orbit coupling. Our own script unfolds their bands onto the host's. It's over the k-points that were run, and counts the dopant's own bands. It's negative where they overlap, and isn't given where the carriers are clearly free or a band is partly filled. "], "members": [{"member": "H"}, {"member": "F"}, {"member": "S", "note": "In HSE06, r²SCAN, TASK and LAK other states lie between the host's edges, so the cell's own gap is narrower.", "HSE06": 2.131, "r²SCAN": 1.298, "TASK": 2.279, "LAK": 1.591}, {"member": "Cl"}, {"member": "Se", "note": "In HSE06, r²SCAN, TASK and LAK other states lie between the host's edges, so the cell's own gap is narrower.", "HSE06": 1.787, "r²SCAN": 1.024, "TASK": 1.964, "LAK": 1.294}, {"member": "Br"}, {"member": "I"}], "agreement": {"margin": 0.01, "all methods": {"on_each_member's_sign": {"agree": 2, "disagree": 0}, "on_each_pair's_order": {"agree": 1, "disagree": 0}}, "r²SCAN against HSE06": {"on_each_member's_sign": {"agree": 2, "disagree": 0}, "on_each_pair's_order": {"agree": 1, "disagree": 0}, "mean_difference": -0.798, "mean_absolute_difference_as_percent_of_the_mean_size": 40.7, "mean_absolute_difference_in_changes_between_members_as_percent_of_their_mean_size": 20.3}, "TASK against HSE06": {"on_each_member's_sign": {"agree": 2, "disagree": 0}, "on_each_pair's_order": {"agree": 1, "disagree": 0}, "mean_difference": 0.163, "mean_absolute_difference_as_percent_of_the_mean_size": 8.3, "mean_absolute_difference_in_changes_between_members_as_percent_of_their_mean_size": 8.4}, "LAK against HSE06": {"on_each_member's_sign": {"agree": 2, "disagree": 0}, "on_each_pair's_order": {"agree": 1, "disagree": 0}, "mean_difference": -0.516, "mean_absolute_difference_as_percent_of_the_mean_size": 26.4, "mean_absolute_difference_in_changes_between_members_as_percent_of_their_mean_size": 13.7}}}, {"quantity": "the change in the gap between the host's band edges, at the undoped lattice, in eV", "methods_and_checks": ["Plane-wave PAW calculations in VASP 6.6.1 (our patched build) of ordered supercells with the undoped lattice, on r²SCAN's structures (with rVV10 in a layered host), with no spin–orbit coupling. Our own script unfolds their bands onto the host's. None of these functionals has the carriers' dynamical screening, which narrows a real doped crystal's gap, and only the hybrid has part of their exchange. The gap's narrowing by carriers missed our check: for Si in β-Ga₂O₃ and Zn in GaAs, HSE06 gave only about 12% of that inferred from measurements, and the meta-GGAs about 5%. For 11 isovalent dopants in tetrahedral hosts and In₂O₃, HSE06's change of gap, with the lattice free, always had the measured sign, and a median error of 0.02 eV, or 18% (15 to 34% in the meta-GGAs). It missed our check on the differences between one host's dopants. The array's shape matters. For 147 dopants in two shapes of cell, scaled to one concentration, r²SCAN's change of gap differed by a median of 0.012 eV (28% of it), and for one in ten by over 0.04 eV, or more than its own size. The edges are the host's own, at 0.19 of the way from Γ to H and at Γ, and each is the mean of any states that the dopant splits, at one k-point of the cell. Its own states, a split-off one or another valley may lie further into the gap."], "members": [{"member": "H", "HSE06": 0.14, "r²SCAN": 0.238, "TASK": 0.153, "LAK": 0.223}, {"member": "F", "HSE06": -0.136, "r²SCAN": -0.05, "TASK": -0.079, "LAK": -0.045}, {"member": "S", "note": "In HSE06, r²SCAN, TASK and LAK other states lie between the host's edges, so the cell's own gap is narrower.", "HSE06": 0.079, "r²SCAN": 0.105, "TASK": 0.067, "LAK": 0.111}, {"member": "Cl", "HSE06": -0.072, "r²SCAN": 0.017, "TASK": -0.024, "LAK": 0.033}, {"member": "Se", "note": "In HSE06, r²SCAN, TASK and LAK other states lie between the host's edges, so the cell's own gap is narrower.", "HSE06": 0.075, "r²SCAN": 0.108, "TASK": 0.089, "LAK": 0.117}, {"member": "Br", "HSE06": -0.076, "r²SCAN": 0.016, "TASK": -0.033, "LAK": 0.036}, {"member": "I", "HSE06": -0.03, "r²SCAN": 0.063, "TASK": 0.001, "LAK": 0.082}], "agreement": {"margin": 0.01, "all methods": {"on_each_member's_sign": {"agree": 4, "disagree": 3}, "on_each_pair's_order": {"agree": 19, "disagree": 0, "too_close_to_tell": 2}}, "r²SCAN against HSE06": {"on_each_member's_sign": {"agree": 4, "disagree": 3}, "on_each_pair's_order": {"agree": 19, "disagree": 0, "too_close_to_tell": 2}, "mean_difference": 0.0739, "mean_absolute_difference_as_percent_of_the_mean_size": 85.0, "mean_absolute_difference_in_changes_between_members_as_percent_of_their_mean_size": 26.6}, "TASK against HSE06": {"on_each_member's_sign": {"agree": 6, "disagree": 0, "too_close_to_tell": 1}, "on_each_pair's_order": {"agree": 19, "disagree": 0, "too_close_to_tell": 2}, "mean_difference": 0.0277, "mean_absolute_difference_as_percent_of_the_mean_size": 35.9, "mean_absolute_difference_in_changes_between_members_as_percent_of_their_mean_size": 23.8}, "LAK against HSE06": {"on_each_member's_sign": {"agree": 4, "disagree": 3}, "on_each_pair's_order": {"agree": 19, "disagree": 0, "too_close_to_tell": 2}, "mean_difference": 0.0824, "mean_absolute_difference_as_percent_of_the_mean_size": 94.9, "mean_absolute_difference_in_changes_between_members_as_percent_of_their_mean_size": 31.3}}}, {"quantity": "the change in the gap once the lattice is free, in eV", "methods_and_checks": ["Plane-wave PAW calculations in VASP 6.6.1 (our patched build) of ordered supercells with the undoped lattice, on r²SCAN's structures (with rVV10 in a layered host), with no spin–orbit coupling. Our own script unfolds their bands onto the host's. None of these functionals has the carriers' dynamical screening, which narrows a real doped crystal's gap, and only the hybrid has part of their exchange. The gap's narrowing by carriers missed our check: for Si in β-Ga₂O₃ and Zn in GaAs, HSE06 gave only about 12% of that inferred from measurements, and the meta-GGAs about 5%. For 11 isovalent dopants in tetrahedral hosts and In₂O₃, HSE06's change of gap, with the lattice free, always had the measured sign, and a median error of 0.02 eV, or 18% (15 to 34% in the meta-GGAs). It missed our check on the differences between one host's dopants. The array's shape matters. For 147 dopants in two shapes of cell, scaled to one concentration, r²SCAN's change of gap differed by a median of 0.012 eV (28% of it), and for one in ten by over 0.04 eV, or more than its own size. The edges are the host's own, at 0.19 of the way from Γ to H and at Γ, and each is the mean of any states that the dopant splits, at one k-point of the cell. Its own states, a split-off one or another valley may lie further into the gap. To that is added the undoped host's change of gap, in r²SCAN, under the strain that would free the doped cell."], "members": [{"member": "H", "HSE06": 0.111, "r²SCAN": 0.209, "TASK": 0.124, "LAK": 0.194}, {"member": "F", "HSE06": -0.174, "r²SCAN": -0.088, "TASK": -0.116, "LAK": -0.083}, {"member": "S", "note": "In HSE06, r²SCAN, TASK and LAK other states lie between the host's edges, so the cell's own gap is narrower.", "HSE06": 0.004, "r²SCAN": 0.03, "TASK": -0.008, "LAK": 0.036}, {"member": "Cl", "HSE06": -0.165, "r²SCAN": -0.076, "TASK": -0.117, "LAK": -0.06}, {"member": "Se", "note": "In HSE06, r²SCAN, TASK and LAK other states lie between the host's edges, so the cell's own gap is narrower.", "HSE06": -0.023, "r²SCAN": 0.009, "TASK": -0.01, "LAK": 0.019}, {"member": "Br", "HSE06": -0.192, "r²SCAN": -0.1, "TASK": -0.149, "LAK": -0.08}, {"member": "I", "HSE06": -0.185, "r²SCAN": -0.093, "TASK": -0.154, "LAK": -0.073}], "agreement": {"margin": 0.01, "all methods": {"on_each_member's_sign": {"agree": 5, "disagree": 1, "too_close_to_tell": 1}, "on_each_pair's_order": {"agree": 16, "disagree": 0, "too_close_to_tell": 5}}, "r²SCAN against HSE06": {"on_each_member's_sign": {"agree": 5, "disagree": 0, "too_close_to_tell": 2}, "on_each_pair's_order": {"agree": 18, "disagree": 0, "too_close_to_tell": 3}, "mean_difference": 0.0736, "mean_absolute_difference_as_percent_of_the_mean_size": 60.3, "mean_absolute_difference_in_changes_between_members_as_percent_of_their_mean_size": 23.8}, "TASK against HSE06": {"on_each_member's_sign": {"agree": 5, "disagree": 0, "too_close_to_tell": 2}, "on_each_pair's_order": {"agree": 18, "disagree": 0, "too_close_to_tell": 3}, "mean_difference": 0.0277, "mean_absolute_difference_as_percent_of_the_mean_size": 25.5, "mean_absolute_difference_in_changes_between_members_as_percent_of_their_mean_size": 21.6}, "LAK against HSE06": {"on_each_member's_sign": {"agree": 5, "disagree": 1, "too_close_to_tell": 1}, "on_each_pair's_order": {"agree": 17, "disagree": 0, "too_close_to_tell": 4}, "mean_difference": 0.0824, "mean_absolute_difference_as_percent_of_the_mean_size": 67.6, "mean_absolute_difference_in_changes_between_members_as_percent_of_their_mean_size": 28.0}}}, {"quantity": "the Fermi level's depth into the conduction band, in eV", "methods_and_checks": ["Plane-wave PAW calculations in VASP 6.6.1 (our patched build) of ordered supercells with the undoped lattice, on r²SCAN's structures (with rVV10 in a layered host), with no spin–orbit coupling. Our own script unfolds their bands onto the host's. The rise of the absorption edge, or of the Fermi level over the valence edge, missed our check: for 10 donors in oxides and GaN, HSE06's was always above the measured one, by a median of 0.24 eV, or 82%, and the meta-GGAs' by 0.23 to 0.29 eV. It had the right order in 39 of the 41 pairs of one lab's samples that differ by over 0.05 eV. Between two shapes of cell, for 120 donors and acceptors in r²SCAN, the dopant's effect on the Fermi level differed by a median of 0.006 eV (2% of its depth), and for one in ten by over 0.04 eV (9%). Its effect on the mass differed by under 4% of the mass for nine in ten."], "members": [{"member": "H", "HSE06": 1.043, "r²SCAN": 1.013, "TASK": 0.959, "LAK": 0.995}, {"member": "F", "HSE06": 1.218, "r²SCAN": 1.201, "TASK": 1.108, "LAK": 1.163}, {"member": "Cl", "HSE06": 1.216, "r²SCAN": 1.197, "TASK": 1.106, "LAK": 1.159}, {"member": "Br", "HSE06": 1.219, "r²SCAN": 1.2, "TASK": 1.109, "LAK": 1.161}, {"member": "I", "HSE06": 1.213, "r²SCAN": 1.191, "TASK": 1.104, "LAK": 1.153}], "agreement": {"margin": 0.03, "all methods": {"on_each_member's_sign": {"agree": 5, "disagree": 0}, "on_each_pair's_order": {"agree": 4, "disagree": 0, "too_close_to_tell": 6}}, "r²SCAN against HSE06": {"on_each_member's_sign": {"agree": 5, "disagree": 0}, "on_each_pair's_order": {"agree": 4, "disagree": 0, "too_close_to_tell": 6}, "mean_difference": -0.0214, "mean_absolute_difference_as_percent_of_the_mean_size": 1.8, "mean_absolute_difference_in_changes_between_members_as_percent_of_their_mean_size": 8.1}, "TASK against HSE06": {"on_each_member's_sign": {"agree": 5, "disagree": 0}, "on_each_pair's_order": {"agree": 4, "disagree": 0, "too_close_to_tell": 6}, "mean_difference": -0.105, "mean_absolute_difference_as_percent_of_the_mean_size": 8.9, "mean_absolute_difference_in_changes_between_members_as_percent_of_their_mean_size": 14.8}, "LAK against HSE06": {"on_each_member's_sign": {"agree": 5, "disagree": 0}, "on_each_pair's_order": {"agree": 4, "disagree": 0, "too_close_to_tell": 6}, "mean_difference": -0.0556, "mean_absolute_difference_as_percent_of_the_mean_size": 4.7, "mean_absolute_difference_in_changes_between_members_as_percent_of_their_mean_size": 7.6}}}, {"quantity": "the electrons' optical mass, in free electron masses", "methods_and_checks": ["Plane-wave PAW calculations in VASP 6.6.1 (our patched build) of ordered supercells with the undoped lattice, on r²SCAN's structures (with rVV10 in a layered host), with no spin–orbit coupling. Our own script unfolds their bands onto the host's. The masses missed our check against measured plasma energies: for 10 pairs of host and dopant, HSE06's median error was 32%, and the meta-GGAs' 19 to 34%. In HSE06, Mo in In₂O₃ got no mass, and counts as a miss. P in Ge was within 1%, Sn in In₂O₃ about 10% too light, C in GaAs 45% too heavy, and Nb in SrTiO₃ 65% too light. Two labs' masses for Al in ZnO themselves differ by a factor of 1.8. Between two shapes of cell, for 120 donors and acceptors in r²SCAN, the dopant's effect on the Fermi level differed by a median of 0.006 eV (2% of its depth), and for one in ten by over 0.04 eV (9%). Its effect on the mass differed by under 4% of the mass for nine in ten."], "members": [{"member": "H", "HSE06": 0.412, "r²SCAN": 0.437, "TASK": 0.444, "LAK": 0.44}, {"member": "F", "HSE06": 0.37, "r²SCAN": 0.391, "TASK": 0.397, "LAK": 0.394}, {"member": "Cl", "HSE06": 0.37, "r²SCAN": 0.391, "TASK": 0.398, "LAK": 0.395}, {"member": "Br", "HSE06": 0.37, "r²SCAN": 0.391, "TASK": 0.397, "LAK": 0.394}, {"member": "I", "HSE06": 0.371, "r²SCAN": 0.392, "TASK": 0.399, "LAK": 0.396}], "agreement": {"margin": 0.03, "all methods": {"on_each_member's_sign": {"agree": 5, "disagree": 0}, "on_each_pair's_order": {"agree": 4, "disagree": 0, "too_close_to_tell": 6}}, "r²SCAN against HSE06": {"on_each_member's_sign": {"agree": 5, "disagree": 0}, "on_each_pair's_order": {"agree": 4, "disagree": 0, "too_close_to_tell": 6}, "mean_difference": 0.0218, "mean_absolute_difference_as_percent_of_the_mean_size": 5.8, "mean_absolute_difference_in_changes_between_members_as_percent_of_their_mean_size": null}, "TASK against HSE06": {"on_each_member's_sign": {"agree": 5, "disagree": 0}, "on_each_pair's_order": {"agree": 4, "disagree": 0, "too_close_to_tell": 6}, "mean_difference": 0.0284, "mean_absolute_difference_as_percent_of_the_mean_size": 7.5, "mean_absolute_difference_in_changes_between_members_as_percent_of_their_mean_size": null}, "LAK against HSE06": {"on_each_member's_sign": {"agree": 5, "disagree": 0}, "on_each_pair's_order": {"agree": 4, "disagree": 0, "too_close_to_tell": 6}, "mean_difference": 0.0252, "mean_absolute_difference_as_percent_of_the_mean_size": 6.7, "mean_absolute_difference_in_changes_between_members_as_percent_of_their_mean_size": null}}}, {"quantity": "the electrons' optical mass over that of the undoped host's rigid bands with as many, less one, in %", "methods_and_checks": ["Plane-wave PAW calculations in VASP 6.6.1 (our patched build) of ordered supercells with the undoped lattice, on r²SCAN's structures (with rVV10 in a layered host), with no spin–orbit coupling. Our own script unfolds their bands onto the host's. Between two shapes of cell, for 120 donors and acceptors in r²SCAN, the dopant's effect on the Fermi level differed by a median of 0.006 eV (2% of its depth), and for one in ten by over 0.04 eV (9%). Its effect on the mass differed by under 4% of the mass for nine in ten."], "members": [{"member": "H", "HSE06": 10.0, "r²SCAN": 12.0, "TASK": 12.0, "LAK": 12.0}, {"member": "F", "HSE06": -1.0, "r²SCAN": 1.0, "TASK": 0.0, "LAK": 1.0}, {"member": "Cl", "HSE06": -1.0, "r²SCAN": 1.0, "TASK": 0.0, "LAK": 1.0}, {"member": "Br", "HSE06": -1.0, "r²SCAN": 1.0, "TASK": 0.0, "LAK": 1.0}, {"member": "I", "HSE06": -1.0, "r²SCAN": 1.0, "TASK": 1.0, "LAK": 1.0}], "agreement": {"margin": 8.0, "all methods": {"on_each_member's_sign": {"agree": 1, "disagree": 0, "too_close_to_tell": 4}, "on_each_pair's_order": {"agree": 4, "disagree": 0, "too_close_to_tell": 6}}, "r²SCAN against HSE06": {"on_each_member's_sign": {"agree": 1, "disagree": 0, "too_close_to_tell": 4}, "on_each_pair's_order": {"agree": 4, "disagree": 0, "too_close_to_tell": 6}, "mean_difference": 2.0, "mean_absolute_difference_as_percent_of_the_mean_size": null, "mean_absolute_difference_in_changes_between_members_as_percent_of_their_mean_size": null}, "TASK against HSE06": {"on_each_member's_sign": {"agree": 1, "disagree": 0, "too_close_to_tell": 4}, "on_each_pair's_order": {"agree": 4, "disagree": 0, "too_close_to_tell": 6}, "mean_difference": 1.4, "mean_absolute_difference_as_percent_of_the_mean_size": null, "mean_absolute_difference_in_changes_between_members_as_percent_of_their_mean_size": null}, "LAK against HSE06": {"on_each_member's_sign": {"agree": 1, "disagree": 0, "too_close_to_tell": 4}, "on_each_pair's_order": {"agree": 4, "disagree": 0, "too_close_to_tell": 6}, "mean_difference": 2.0, "mean_absolute_difference_as_percent_of_the_mean_size": null, "mean_absolute_difference_in_changes_between_members_as_percent_of_their_mean_size": null}}}, {"quantity": "the rise of the vertical absorption edge with electrons, at the undoped lattice, in eV", "methods_and_checks": ["Plane-wave PAW calculations in VASP 6.6.1 (our patched build) of ordered supercells with the undoped lattice, on r²SCAN's structures (with rVV10 in a layered host), with no spin–orbit coupling. Our own script unfolds their bands onto the host's. None of these functionals has the carriers' dynamical screening, which narrows a real doped crystal's gap, and only the hybrid has part of their exchange. The rise of the absorption edge, or of the Fermi level over the valence edge, missed our check: for 10 donors in oxides and GaN, HSE06's was always above the measured one, by a median of 0.24 eV, or 82%, and the meta-GGAs' by 0.23 to 0.29 eV. It had the right order in 39 of the 41 pairs of one lab's samples that differ by over 0.05 eV."], "members": [{"member": "H", "HSE06": 1.193, "r²SCAN": 1.262, "TASK": 1.126, "LAK": 1.227}, {"member": "F", "HSE06": 1.092, "r²SCAN": 1.163, "TASK": 1.043, "LAK": 1.128}, {"member": "Cl", "HSE06": 1.155, "r²SCAN": 1.226, "TASK": 1.096, "LAK": 1.202}, {"member": "Br", "HSE06": 1.154, "r²SCAN": 1.228, "TASK": 1.09, "LAK": 1.207}, {"member": "I", "HSE06": 1.194, "r²SCAN": 1.266, "TASK": 1.119, "LAK": 1.245}], "agreement": {"margin": 0.03, "all methods": {"on_each_member's_sign": {"agree": 5, "disagree": 0}, "on_each_pair's_order": {"agree": 4, "disagree": 0, "too_close_to_tell": 6}}, "r²SCAN against HSE06": {"on_each_member's_sign": {"agree": 5, "disagree": 0}, "on_each_pair's_order": {"agree": 8, "disagree": 0, "too_close_to_tell": 2}, "mean_difference": 0.0714, "mean_absolute_difference_as_percent_of_the_mean_size": 6.2, "mean_absolute_difference_in_changes_between_members_as_percent_of_their_mean_size": 4.5}, "TASK against HSE06": {"on_each_member's_sign": {"agree": 5, "disagree": 0}, "on_each_pair's_order": {"agree": 5, "disagree": 0, "too_close_to_tell": 5}, "mean_difference": -0.0628, "mean_absolute_difference_as_percent_of_the_mean_size": 5.4, "mean_absolute_difference_in_changes_between_members_as_percent_of_their_mean_size": 24.7}, "LAK against HSE06": {"on_each_member's_sign": {"agree": 5, "disagree": 0}, "on_each_pair's_order": {"agree": 6, "disagree": 0, "too_close_to_tell": 4}, "mean_difference": 0.0442, "mean_absolute_difference_as_percent_of_the_mean_size": 3.8, "mean_absolute_difference_in_changes_between_members_as_percent_of_their_mean_size": 21.8}}}, {"quantity": "the lattice's mean linear strain over the dopants' density, in Å³", "methods_and_checks": ["r²SCAN in VASP 6.6.1 (our patched build): the stress of an ordered supercell, relaxed at the undoped lattice, over the host's stiffness. Against measured lattices, for 17 dopants in Si, Ge, diamond, GaAs, GaSb and two oxides, the median error in the strain over the dopants' density was 0.25 Å³, or 9%, with every sign right, which passed our check. In those oxides, Nb's in SrTiO₃ was 1% too large, and Sn's in In₂O₃ 37% too small. It has no layered host."], "members": [{"member": "H", "r²SCAN": 1.79}, {"member": "F", "r²SCAN": 2.3}, {"member": "S", "note": "In HSE06, r²SCAN, TASK and LAK other states lie between the host's edges, so the cell's own gap is narrower.", "r²SCAN": 4.64}, {"member": "Cl", "r²SCAN": 5.74}, {"member": "Se", "note": "In HSE06, r²SCAN, TASK and LAK other states lie between the host's edges, so the cell's own gap is narrower.", "r²SCAN": 6.05}, {"member": "Br", "r²SCAN": 7.14}, {"member": "I", "r²SCAN": 9.56}]}, {"quantity": "the scattering potential for electrons, in eV Å³", "methods_and_checks": ["Plane-wave PAW calculations in VASP 6.6.1 (our patched build) of ordered supercells with the undoped lattice, on r²SCAN's structures (with rVV10 in a layered host), with no spin–orbit coupling. Our own script unfolds their bands onto the host's. The array folds host states near the conduction edge onto each other, and the dopant's self-consistent potential mixes them. The scattering potential is the root-mean-square matrix element between those that first become nearly level, about 1.21 eV from the edge and 0.62 Å⁻¹ apart, times the cell's volume. Where a second band is nearly level at the same wavevector, the mean includes the element with it too, which may be zero by symmetry. In the Born approximation the rate of scattering between them goes as its square. It isn't a mobility, and says nothing of scattering between other states. It's left out where the dopant mixes them strongly with further levels. It hasn't been checked against measurements."], "members": [{"member": "H", "HSE06": 180.0, "r²SCAN": 170.0, "TASK": 160.0, "LAK": 160.0}, {"member": "F", "HSE06": 29.0, "r²SCAN": 25.0, "TASK": 26.0, "LAK": 31.0}, {"member": "S", "note": "In HSE06, r²SCAN, TASK and LAK other states lie between the host's edges, so the cell's own gap is narrower.", "HSE06": 28.0, "r²SCAN": 29.0, "TASK": 33.0, "LAK": 34.0}, {"member": "Cl", "HSE06": 17.0, "r²SCAN": 16.0, "TASK": 19.0, "LAK": 15.0}, {"member": "Se", "note": "In HSE06, r²SCAN, TASK and LAK other states lie between the host's edges, so the cell's own gap is narrower.", "HSE06": 20.0, "r²SCAN": 22.0, "TASK": 25.0, "LAK": 27.0}, {"member": "Br", "HSE06": 27.0, "r²SCAN": 24.0, "TASK": 29.0, "LAK": 22.0}, {"member": "I", "HSE06": 35.0, "r²SCAN": 32.0, "TASK": 39.0, "LAK": 31.0}], "agreement": {"margin": 10.0, "all methods": {"on_each_member's_sign": {"agree": 7, "disagree": 0}, "on_each_pair's_order": {"agree": 8, "disagree": 0, "too_close_to_tell": 13}}, "r²SCAN against HSE06": {"on_each_member's_sign": {"agree": 7, "disagree": 0}, "on_each_pair's_order": {"agree": 8, "disagree": 0, "too_close_to_tell": 13}, "mean_difference": -2.57, "mean_absolute_difference_as_percent_of_the_mean_size": 7.1, "mean_absolute_difference_in_changes_between_members_as_percent_of_their_mean_size": 9.2}, "TASK against HSE06": {"on_each_member's_sign": {"agree": 7, "disagree": 0}, "on_each_pair's_order": {"agree": 9, "disagree": 0, "too_close_to_tell": 12}, "mean_difference": -0.714, "mean_absolute_difference_as_percent_of_the_mean_size": 12.2, "mean_absolute_difference_in_changes_between_members_as_percent_of_their_mean_size": 17.9}, "LAK against HSE06": {"on_each_member's_sign": {"agree": 7, "disagree": 0}, "on_each_pair's_order": {"agree": 9, "disagree": 0, "too_close_to_tell": 12}, "mean_difference": -2.29, "mean_absolute_difference_as_percent_of_the_mean_size": 13.7, "mean_absolute_difference_in_changes_between_members_as_percent_of_their_mean_size": 20.9}}}]}